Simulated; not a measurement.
{"formula": "C10H18N2O8Zn", "space_group": "P2_1/c", "property": "point defect", "of": {"defect": "S on O's site", "site": ["O", "4e", 0.0183, 0.0802, 0.2449]}, "method": {"name": "r²SCAN+rVV10 supercell at one k-point, searched from several starting structures in PBEsol, corrected for its size, and set against HSE06's band edges", "program": "VASP 6.6.1, with our DFT code for the band edges and the permittivity, and pydefect 0.10.1 for the correction"}, "notes": ["Charges from +2 to −2 were calculated, in a supercell of 156 atoms whose images lie 8.7 Å apart. There, at one mean-value k-point, away from Γ, VASP relaxed 16 defect structures with PBEsol, and then, with r²SCAN+rVV10, the best at each charge that the defect held. A relaxation stops, often at its first step in the second functional, once it is predicted to gain under 4 meV more in the first or 8 meV in the second, and that gain is counted. One that runs out of steps may have up to 50 meV left. The size correction (after Kumagai and Oba) uses a static permittivity of 3.4 to 5.0 by axis. Of three sites it is on the one that is lowest at a charge of 0, by 0.21 and 0.67 eV in PBEsol. Its other charges were started only there, and on another site its levels may differ. Of the four sites that O has, only three were calculated.", "An electron that might trap itself beside it wasn't sought. Only the nearest neighbours are listed, so longer bonds may be left out.", "The remaining notes are on the crystal's structure and ground state.", "The gap in r²SCAN+rVV10 is typically 20 to 30% too narrow, by our tests."], "caution": "Some of these results are doubtful; see the notes after them.", "values": {"stable_charges": null, "transition_levels": null, "formation_energy_with_fermi_level_at_valence_band_top_eV": null, "formation_energy_with_fermi_level_in_mid_gap_eV": null}, "structure": {"cell": {"a": 8.327, "b": 11.795, "c": 7.905, "beta": 114.98}, "sites": [["N", "4e", 0.4272, 0.2171, 0.0264], ["H", "4e", 0.1146, 0.7065, 0.5533], ["H", "4e", 0.1226, 0.6594, 0.745], ["H", "4e", 0.162, 0.2411, 0.9423], ["H", "4e", 0.3265, 0.1233, 0.4184], ["H", "4e", 0.3104, 0.6843, 0.2906], ["H", "4e", 0.374, 0.6289, 0.5176], ["H", "4e", 0.4514, 0.563, 0.364], ["H", "4e", 0.4686, 0.6216, 0.8747], ["H", "4e", 0.5286, 0.1601, 0.4082], ["Zn", "2a", 0, 0, 0], ["C", "4e", 0.0077, 0.0352, 0.3829], ["C", "4e", 0.0345, 0.5785, 0.9665], ["C", "4e", 0.2677, 0.1774, -0.0042], ["C", "4e", 0.418, 0.6437, 0.4075], ["C", "4e", 0.4541, 0.1646, 0.4932], ["O", "4e", 0.0183, 0.0802, 0.2449], ["O", "4e", 0.0773, 0.6731, 0.9265], ["O", "4e", 0.1451, 0.6391, 0.6349], ["O", "4e", 0.239, 0.0771, 0.0234]], "relaxed_in": "r²SCAN+rVV10", "starting_structure": "a measured one from the Crystallography Open Database"}, "ground_state": {"method": "r²SCAN+rVV10", "program": "our DFT code", "energy_above_hull_meV_per_atom": 180, "magnetic_order": "none"}, "notes_on_the_results": {"notes": ["The band edges are HSE06's, by our DFT code, 4.6 eV apart. Aligned by the mean electrostatic potential, HSE06's valence-band top lies 0.80 eV below r²SCAN+rVV10's, and its conduction-band bottom 0.44 eV above r²SCAN+rVV10's, whose gap is 3.35 eV with the supercell's settings. Unless it is said below, a deep level stays put while those edges move, so its depth changes by that edge's shift.", "The defect's levels aren't settled, since at a charge of −1 and −2 a run didn't finish or didn't settle.", "The study goes on without counting those runs of the defect, so none of the numbers below is settled. That leaves no calculated state at a charge of −1, though one there may be stable. It may lie far lower, so any formation energy below may be far too high, and any charge beyond those that were calculated is a guess. As the Fermi level rises through the gap, the defect's charge goes from 0 to −2. (0/−2) isn't settled: at a charge of −1, a state that holds its hole may be missing. Whatever that state's energy, the charges 0 and −2 cross 4.50 eV above the valence-band top and 0.10 eV below the conduction-band bottom. The charge of 0 may not be stable at all, since the state at a charge of −1 may lie lower.", "At a charge of 0, it has 1 C at 1.63 Å, where O had 1 C at 1.25 Å, and lies 0.4 Å off the site. At a charge of −2, it has 1 C at 1.76 Å, where O had 1 C at 1.25 Å, and lies 0.5 Å off the site.", "Formation energy, not settled: 1.25 eV with the Fermi level in mid-gap (1.25 eV at the valence-band top and 1.05 eV at the conduction-band bottom), with chemical potentials, counted from the elements at 0 K, of −1.16 eV for S and −2.55 eV for O, in equilibrium with elemental C, solid H₂O from the Materials Project, solid ZnO from the Materials Project, solid (NH₄)₂CO₃·H₂O from OQMD and solid ZnS from the Materials Project. By these energies the crystal can't form from H₂, N₂ and O₂ at 1000 K and 1 bar (−0.71 eV for H, −1.03 eV for N and −1.10 eV for O), so, of the growths that its competing phases allow, the one that needs the least of those gases is taken, whether or not it is the best. These energies put the crystal 180 meV per atom above its competing phases of other formulas, so it is taken as level with them, which narrows the chemical potentials' range or fixes them.", "At a charge of −1 and −2 at least one starting structure didn't settle, or rearranged the whole cell, and is left out.", "These further numbers aren't settled. At a charge of +1 the search for a trapped hole found one that is bound by 0.61 eV, but only 17% of it lies on its leading atom. The distortion that traps the hole costs 0.66 eV, so that its light would peak at 3.33 eV. With a calculated band mass of 2.2 free-electron masses, a hydrogen-like model would bind the hole at a charge of −1 by roughly 6.6 eV, though it doesn't hold for so tight an orbit.", "The remaining notes are on the crystal's structure and ground state.", "The crystal's relaxation moved far from the starting structure.", "Its volume ends 5% smaller than in the measured structure from which it began. The calculation leaves out thermal and zero-point expansion."], "on_the_method": {"known_error": "This sort of defect wasn't checked systematically, but donors' levels deeper than 0.1 eV were 0.4 eV from measured ones on average, and anion vacancies' 0.6 eV; formation energies were 0.5 eV off for Schottky and Frenkel pairs, nearly all in halides, and a like calculation of neutral oxygen vacancies was 0.8 eV off."}}, "run_times": {"this_property": ["Our DFT code, r²SCAN single point, 2 runs (78 atoms): 8 s (20 k-points) and 20 s (60 k-points) on 16 vCPUs (AMD EPYC).", "Our DFT code, r²SCAN single point with band energies, 3 runs (78 atoms): from 20 s (20 k-points, bands at 30 k-points) to 32 s (32 k-points, bands at 4 k-points) on 16 vCPUs, summing to 73 s.", "Our DFT code, HSE06 single point with band energies (78 atoms, 10 k-points, bands at 2 k-points): 2.5 min on 32 vCPUs (AMD EPYC).", "Our DFT code, r²SCAN DFPT Γ-point phonons, permittivity and Born charges with their ground state (78 atoms, 20 k-points, further k-points of its own for the field's response): 4.6 min on 16 vCPUs (AMD EPYC).", "pydefect, finite-size charge corrections, 20 runs: 3 to 23 s each on 4 vCPUs, summing to 4.1 min.", "Its runs, timed or not, include those on the perfect crystal, and any on an element, but not those behind its hull of competing phases."]}}